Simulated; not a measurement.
{"formula": "LaPdBi", "space_group": "F-43m", "property": "the elastic constants, and the bulk, shear and Young's moduli", "method": {"name": "small strains, starting from the crystal as relaxed in PBEsol", "program": "our DFT code", "run_in": "PBEsol", "as_run": ["Our DFT code strained the relaxed crystal, in PBEsol."], "in_general": "The cell is strained slightly along each independent direction, its atoms are relaxed, and the elastic constants are read from the stresses, in the ground state's own method and magnetic order. The moduli are Hill's means for a dense polycrystal at 0 K. They say how a perfect crystal gives at first, and nothing of when it yields or breaks. Our DFT code, VASP or ABINIT gives the forces and stresses, and our own scripts fit the constants to them. Outside our DFT code they also relax the atoms, and they correct VASP's stress for its cutoff."}, "notes": ["Our DFT code strained the relaxed crystal, in PBEsol."], "structure": {"cell": {"a": 6.843}, "sites": [["La", "4a", 0, 0, 0], ["Pd", "4c", 0.25, 0.25, 0.25], ["Bi", "4b", 0.5, 0.5, 0.5]], "relaxed_in": "PBEsol", "starting_structure": "a calculated one from the Materials Project"}, "values": {"bulk_modulus_in_GPa": 80, "shear_modulus_in_GPa": 36, "Young's_modulus_in_GPa": 95}, "notes_on_the_results": {"notes": ["Elastic constants in GPa (atoms relaxed under strains of about 1%): C₁₁ = 142, C₁₂ = 49.6, C₄₄ = 31.0.", "A polycrystal, by Hill's mean: bulk modulus 80.4 GPa, shear modulus 36.4 GPa, Young's modulus 94.9 GPa, Poisson's ratio 0.30."]}, "run_times": {"this_calculation": ["Our DFT code, PBEsol relaxation in a fixed cell for the elastic constants, 2 runs (3 atoms, 15×15×15 k-mesh): 31 s (3 steps) and 44 s (5 steps) on 16 vCPUs (AMD EPYC)."]}}